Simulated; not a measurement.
{"formula": "Sc6O5N", "space_group": "C2/m", "property": "Bader charges", "method": {"name": "r²SCAN, with Bader's analysis of the density", "program": "our DFT code", "known_error": "In our tests on over 100 crystals, our DFT code's and VASP's mean charges of an element differed by 0.01 e in the median, and by about 0.3 e at most, in perchlorates, where our DFT code's match a calculation with all the electrons."}, "notes": ["A Bader charge is not an oxidation state: in a salt it's usually smaller, and in an alloy it also counts how the atoms share the space.", "Our own script averages the atoms' charges, and gives any maximum of the density on a bond between two like atoms of a non-metal or metalloid to those atoms.", "Electrons between the atoms, as in an electride, count as an atom's unless the density has a maximum there."], "values": {"mean_charges_e": {"Sc": 1.66, "O": -1.57, "N": -2.11}, "mean_basin_volumes_Å3": {"Sc": 9.5, "O": 12.4, "N": 13.7}}, "structure": {"cell": {"a": 5.451, "b": 9.451, "c": 5.461, "beta": 109.42}, "sites": [["Sc", "4i", 0.2546, 0, 0.7417], ["Sc", "8j", 0.2435, 0.3378, 0.7425], ["O", "2a", 0, 0, 0], ["O", "4g", 0, 0.3321, 0], ["O", "4h", 0, 0.1673, 0.5], ["N", "2d", 0, 0.5, 0.5]], "relaxed_in": "r²SCAN", "starting_structure": "a calculated one from the Alexandria database"}, "ground_state": {"method": "r²SCAN", "program": "our DFT code", "energy_above_hull_meV_per_atom": 46, "magnetic_order": "none"}, "run_times": {"this_property": ["Our DFT code, r²SCAN single point with Bader charges (12 atoms, 9×9×9 k-mesh): 14 s on 16 vCPUs (AMD EPYC)."]}}